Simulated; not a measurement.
{"formula": "BaPd2InSn", "space_group": "P4/nmm", "property": "plasma frequency and Fermi velocity", "method": {"name": "r²SCAN", "program": "The DFT code and BoltzTraP2 26.3.1", "known_error": "In our tests on 28 metals, its plasma frequencies missed the measured ones by 13% in the median and were mostly too high, most of all in the magnets Fe and FeSn, at 1.7 and 2.6 times the measured."}, "notes": ["BoltzTraP2 interpolated the bands from 550 irreducible k-points. The sums over the Fermi surface are at 300 K, without spin–orbit coupling. The plasma frequency is Drude's, unscreened. All electrons are taken to have one mean free path λ, which isn't calculated. Correlations that make electrons heavier are left out."], "caution": "The crystal's structure or ground state is in some doubt; see the notes after the results.", "values": {"plasma_frequency_eV": 4.33, "rms_fermi_velocity_1e5_m_per_s": 6.3, "resistivity_times_mean_free_path_1e-16_ohm_m2": 17.0, "lowest_plasma_frequency_eV": 2.42, "highest_plasma_frequency_eV": 5.02, "resistivity_times_mean_free_path_along_best_axis_1e-16_ohm_m2": 12.8, "resistivity_times_mean_free_path_along_worst_axis_1e-16_ohm_m2": 50.4}, "structure": {"origin_choice": 2, "cell": {"a": 4.818, "c": 10.622}, "sites": [["Ba", "2c", 0.25, 0.25, 0.241], ["Pd", "2a", 0.75, 0.25, 0], ["Pd", "2c", 0.25, 0.25, 0.6236], ["In", "2c", 0.25, 0.25, 0.8826], ["Sn", "2b", 0.75, 0.25, 0.5]], "relaxed_in": "r²SCAN", "starting_structure": "a calculated one from the Open Quantum Materials Database"}, "ground_state": {"method": "r²SCAN", "program": "dft", "energy_above_hull_meV_per_atom": 31, "magnetic_order": "none"}, "notes_on_the_results": {"notes": ["The plasma frequency is 5.02 eV in the ab plane and 2.42 along c, with a root mean square of 4.33. On their own k-mesh, these sums have 0.45 states per eV and atom at the Fermi level.", "The resistivity times λ is 12.8 × 10⁻¹⁶ Ω m² in the ab plane and 50.4 along c, with a harmonic mean of 17.0.", "The remaining notes are on the crystal's structure and ground state.", "Another structure of this formula, one from OQMD in space group P4/nmm too but with its atoms arranged differently, lies 23 meV per atom below the crystal."]}, "run_times": {"this_property": ["r²SCAN single point with band energies (10 atoms, 192 k-points, bands at 40 k-points): 18 s on 4 vCPUs (AMD EPYC).", "r²SCAN single point with band energies, 6 runs (10 atoms, 192 k-points): from 12 s (bands at 93 k-points) to 20 s (bands at 550 k-points) on 16 vCPUs (AMD EPYC), summing to 98 s.", "BoltzTraP2, band interpolation and Boltzmann transport, 4 runs (10 atoms, 6 bands): from 4 s (93 irreducible k-points) to 7 s (550 irreducible k-points) on 4 vCPUs (AMD EPYC), summing to 22 s.", "Together these used 29 vCPU-minutes."]}}